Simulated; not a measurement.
{"property": "adsorption energy", "adsorbate": "N", "adsorbate_name": "nitrogen atom", "adsorbate_formula": "N", "surface": "bare NiSi(010), in the setting Pnma, whose b is the shortest axis", "series": ["Adsorption of single atoms on bare NiSi(010), in the setting Pnma, whose b is the shortest axis, changing the element", "Adsorption of NHx on bare NiSi(010), in the setting Pnma, whose b is the shortest axis, changing the number of H", "Adsorption of N on bare silicides and aluminides, changing the compound"], "definition": "The energy of the slab with one adsorbate, less those of the relaxed clean slab and the free adsorbate, so that a negative one means binding. It has no zero-point, thermal or spin–orbit term.", "method": "Plane-wave PAW DFT, with a dipole correction and Gaussian smearing of 0.2 eV, extrapolated to none. r²SCAN+rVV10 relaxed the slabs at a cutoff of 570 eV with a shifted 2×2 mesh, and their energies are single points with a shifted 3×3 mesh. rev-vdW-DF2, vdW-DF2 and RPBE each relaxed the lowest structure and its references again, with no search of its own (so a looser form may be lower in it) and with the slab scaled to its own lattice, at 510 eV (570 for vdW-DF2). The free adsorbate is in a box, at Γ with 0.01 eV of smearing. The DFT code's cutoffs are the middle of a smooth edge, and its single points have its search for lower electronic states. The slab's runs have no spin, and that with the adsorbate was tested for a magnetic state.", "slab": "The slab was cut from the bulk crystal, with 5 atomic layers. The lowest 2 are held at the bulk's places. Its cell has 40 Ni and 40 Si, and one adsorbate on one side, which is 0.89 per nm².", "search": "The learned potential PET-MAD with D3 and another learned potential proposed poses from 128 starts and 8 further moves. DFT took a few steps in 10 trials, and went on to relax 2. The search didn't look for reactions with the surface or for sites beneath it, which may lie lower. Starts were put in contact, so a barrier may lie between the gas and a structure here.", "known_errors": "This sort of face wasn't checked against measurements. On others r²SCAN+rVV10 mostly bound small adsorbates too strongly, with mean errors of 23% for atoms, radicals and CO on bare metals, 31% for other molecules there and 41% on bare conducting compounds. Against the RPA on its own structures, on Cu, Ru, Mo and TiN, r²SCAN+rVV10 bound molecules more strongly by 0.42 eV on average (44%, in 38 cases), and atoms and radicals by 0.45 eV (12%, in 17). rev-vdW-DF2 did so by 21% and 13%. In 70 random cases, two searches that were at least as thorough as this one differed by over 0.05 eV in five (by up to 1.2 eV, or about 50%), and in a sixth only one of them found a minimum with the molecule whole. So a lower structure is missed in a few per cent or more. In 25 cases, 1.3 to 2 times the area moved the energy by 0.02 eV on average (1%), and 0.19 at most. On ten metallic faces two more held layers moved CO's and O's energies by 0.06 eV on average (2%), and by 0.13 at most.", "notes": ["This five-layer slab takes a (1×2) distortion of up to 0.5 Å, which is calculated and not a measured one, and an adsorbate can change it.", "The energies here count from a higher, metastable form."], "adsorption_energy_eV": {"r²SCAN+rVV10": -5.95, "rev-vdW-DF2": -6.22, "vdW-DF2": -5.8, "RPBE": -5.46}, "the_same_from_half_of_N2_eV": {"r²SCAN+rVV10": -1.16, "rev-vdW-DF2": -1.06, "vdW-DF2": -0.68, "RPBE": -0.4}, "in_r²SCAN+rVV10": {"geometry": {"about": "A bond here is a distance within 0.4 Å of the sum of two covalent radii, or 0.3 Å with H.", "binding": "It is bonded to 2 Ni and 2 Si of the surface.", "bonds_to_the_surface": {"adsorbate N to surface Si": {"ang": [1.73, 1.75], "bond_index_ICOBI": [0.99, 0.91]}, "adsorbate N to surface Ni": {"ang": [1.98, 2.26], "bond_index_ICOBI": [0.28, 0.13]}}, "height_of_its_lowest_N_over_the_outermost_Ni_and_Si_ang": 0.55, "largest_move_in_the_slab_but_for_H_ang": {"Si": 0.39}, "shortest_distance_to_its_periodic_images_ang": 10.18}, "parts_of_the_energy_eV": {"straining_the_slab": 0.24, "joining_the_two_in_those_shapes": -6.19}, "rVV10's_term_within_the_whole_eV": -0.12, "bader_charges_e": {"net_on_the_adsorbate's_atoms": -2.0, "at_its_closest_bonds_before_and_after": {"surface Si": [0.3, 1.17], "surface Ni": [-0.28, -0.23]}}, "work_function_clean_and_covered_eV": [4.81, 4.94], "d_band_centre_of_the_clean_site_from_the_fermi_level_eV": {"Ni": -1.93}, "moments_muB": {"free_adsorbate": 3.0, "clean_slab": 0.0, "slab_with_the_adsorbate": 0.0, "of_which_on_the_adsorbate_by_hirshfeld": 0.0}, "vibrations": {"about": "Harmonic and unscaled. The slab is fixed but for atoms bonded to the adsorbate (unless 6.5 or more times as heavy as their partner), so some modes are partly the slab's. The zero-point change is with all of it fixed. The adsorbed list has only modes with over 12% of their kinetic energy on the adsorbate. Modes against the surface are rough, and those under 100 cm⁻¹ aren't listed.", "adsorbed_per_cm": [862], "change_of_zero_point_energy_on_adsorption_eV": 0.1}, "other_relaxed_structures": [{"binding": "It is bonded to 1 Ni and 3 Si of the surface. Within the slab 8 Ni–Si and 1 Si–Si bonds opened and 5 Ni–Si and 1 Si–Si bonds formed.", "closest_bonds": ["adsorbate N to surface Si, 1.79 Å", "adsorbate N to surface Si, 1.83 Å"], "energy_from_the_same_zero_eV": -5.78}], "structure": {"about": "In Å, from the slab's nearest atom, with z along the outward normal.", "cell_ang": [[10.179, 0.0, 0.0], [0.0, 11.095, 0.0], [0.0, 0.0, 24.0]], "adsorbate": ["N -1.65 0.33 0.40"], "nearest_atoms_of_the_slab": ["Si 0.00 0.00 0.00", "Si -2.60 1.72 -0.07", "Ni -1.87 -1.55 -0.17", "Ni -1.73 0.48 -1.85", "Si -3.42 -1.06 -1.77", "Si -0.83 2.63 -1.78", "Ni 0.83 1.13 -1.82", "Ni -4.26 1.11 -1.74", "Ni 0.68 -2.16 -0.21", "Ni -1.84 3.85 -0.26", "Si -5.21 -0.11 -0.09", "Ni 0.72 3.16 -0.23", "Ni -4.43 -2.24 -0.19", "Si -0.88 -2.86 -1.69"]}}, "as_the_other_functionals_relaxed_it": {"rev-vdW-DF2": {"lattice_longer_by_percent": 0.9, "bond_from_its_N_to_Si_ang": 1.74, "clean_slab's_largest_move_from_r²SCAN+rVV10's_scaled_one_ang": 0.5}, "vdW-DF2": {"lattice_longer_by_percent": 4.0, "binding": "It is bonded to 1 Ni and 2 Si of the surface, in a hollow with no atom of the next layer beneath it.", "bond_from_its_N_to_Si_ang": 1.74, "clean_slab's_largest_move_from_r²SCAN+rVV10's_scaled_one_ang": 0.5}, "RPBE": {"lattice_longer_by_percent": 1.8, "binding": "It is bonded to 1 Ni and 2 Si of the surface, in a hollow with an atom of the next layer beneath it. Within the slab 2 Ni–Si bonds opened.", "bond_from_its_N_to_Si_ang": 1.76}}, "orbital_levels_from_the_vacuum_eV": {"about": "An empty level within 1.2 eV of the vacuum is left out.", "r²SCAN+rVV10": {"free_adsorbate": {"highest_filled": -8.85, "lowest_empty": -3.11}}}, "runs_below": "They are those on the slab with its adsorbate, and any that ran out of memory. The references' had like inputs, and are left out with their warnings. The first steps were stopped after six on purpose, which the DFT code can call a failure.", "run_times": ["relaxations with a learned potential, and not DFT (81 atoms): 11 s on one shared H100.", "search for poses with the learned potential PET-MAD-S 1.6.0 and D3 (81 atoms): 312 s on 16 vCPUs (Intel Xeon).", "r²SCAN+rVV10 first steps from several poses in the DFT code, 3 runs (81 atoms): 342 to 654 s each on 8 vCPUs (AMD EPYC).", "r²SCAN+rVV10 forces at displaced structures, for vibrations, in the DFT code (81 atoms): 1,175 s on 8 vCPUs (AMD EPYC).", "r²SCAN+rVV10 single point (81 atoms): 1,605 s on 16 vCPUs (Intel Xeon).", "r²SCAN+rVV10 single point (81 atoms): 300 s on 8 vCPUs (AMD EPYC).", "rev-vdW-DF2 relaxation (81 atoms): 79 s on 8 vCPUs (AMD EPYC).", "rev-vdW-DF2 single point (81 atoms): 50 s on 8 vCPUs (AMD EPYC).", "vdW-DF2 relaxation (81 atoms): 118 s on 8 vCPUs (AMD EPYC).", "vdW-DF2 single point (81 atoms): 56 s on 8 vCPUs (AMD EPYC).", "RPBE relaxation (81 atoms): 74 s on 8 vCPUs (AMD EPYC).", "RPBE single point (81 atoms): 53 s on 8 vCPUs (AMD EPYC)."]}